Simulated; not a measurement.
{"film": "amorphous In–Zn oxide (In:Zn = 5:1)", "defect": "an oxygen vacancy", "method": "Plane-wave PAW DFT in VASP 6.6.1, with the potentials In_d, Ga_d_GW, Zn, O and H, at 450 eV, in a periodic amorphous cell of about 72 metal atoms, made self-consistent at the one k-point (¼, ¼, ¼). Each run begins with a rough one in PBEsol, which in a charged cell gives a BRMIX warning, as it starts from neutral atoms. Every run is a single point at a structure that r²SCAN relaxed in our DFT code, in a cell that a learned potential had quenched. A defect's structure is a minimum from a search about one site. It needn't be the lowest there, nor its charge the stable one. The cell has one defect for about 100 O, and a uniform background cancels any charge. Its O are matched to the perfect film's by the least movement, which also names any vacant site, and a distance from the defect is from the nearest of that site and its H. The O K edge is the absorption of X-rays by one O's 1s electron, in the dipole approximation, as the mean of three polarisations. The cell is made self-consistent, without spin, with a whole 1s electron or half of one taken from that O and from the cell, in the meta-GGA r²SCAN or LAK. With that density held, the empty levels are found at four special k-points. A line's energy is its level, plus the cost in total energy of the whole hole in the same functional, plus one constant for each method, which puts crystalline ZnO's highest peak at 537.6 eV, the median of seven published spectra, which span 1.1 eV. Lines are Gaussians, 1 eV wide at half height, and there are no vibrations or excitations of a second electron. Everything is for 528 to 548 eV. The edge is where the cross-section first reaches 0.25 Mb, the mean energy is weighted by it, and a peak is a maximum that stands out by 3% of the highest. An initial-state shift is the depth of r²SCAN's 1s level with no hole, less the mean in the perfect cell. For that, the levels of the half of the atoms that lie furthest from the defect are aligned with the perfect cell's. The O is the hydroxyl's, or at a vacancy the one within 4 Å whose level the vacancy changes most, up or down. It's compared with the O at the same site of the perfect film. A film's spectrum would be the mean over all its O. The initial-state shifts aren't corrected for the charged defect's periodic images or background. In, Ga and Zn count as bonded to O within 2.65, 2.35 and 2.5 Å, and to H within 2.45, 2.2 and 2.25, and H to O within 1.3.", "film's_making": "The film is modelled by 7 cubic, periodic and stoichiometric cells of 174 atoms, with no surface and no hydrogen of their own. A learned potential cooled each from a melt, at 30 K/ps from 1,900 to 700 K, at no pressure. Most compositions were cooled more slowly, but those like this one then tend to crystallise. 1 more of this film's cells was dropped for beginning to crystallise. r²SCAN relaxed the cells to zero pressure, though a cube keeps a shear stress of about 1 GPa, and aged them: it put a vacancy (neutral, and +2) or a proton at each O, or a hydride beside each metal atom, relaxed, undid that and relaxed again, and kept any form that was over 0.04 eV lower with no O–O or metal–metal bond. A wider search can still find lower ones. A sputtered or ALD film isn't made so, and its structure may differ.", "known_errors": "At three sites in r²SCAN with a whole hole, a 3×3×3 mesh in place of the four k-points changed the cross-section by 1% on average, and moved the edge and peaks by at most 0.1 eV, though a faint peak can come or go. No larger cell was tried, and no second code has repeated a spectrum.", "lab_check": "Six measured peaks of crystalline β-Ga₂O₃, In₂O₃ and Mg(OH)₂ were compared with our nearest ones. On the scale that we had fixed beforehand, from the highest peaks of ZnO and MgO, r²SCAN's with a whole hole were 1.0 eV off on average, or 30% of the peaks' spacing, which misses our bar of 15%. That matched different peaks of MgO, so after seeing the spectra we set the scale here on ZnO alone. On it the miss is 0.5 eV (15%) with a whole hole in either functional, which is no fresh test. Half a hole does as well on the oxides, but gives no separate first peak in the hydroxide. The heights weren't checked, and we found no measured spectrum of a film like these or of a defect.", "series": "O K edges: oxygen vacancies in amorphous In–Zn oxide (In:Zn = 5:1)", "cell": {"name": "cell 3, site 94", "atoms_with_no_defect": "In60 Zn12 O102", "side_Å": 13.24, "film's_density_g/cm³": 6.63}, "charge": "+2", "metals_about_the_vacant_site_in_the_perfect_film": "In4", "atoms_within_4_Å_of_the_defect_or_described_below,_by_their_numbers_in_this_cell,_xyz_in_Å": "the vacant site: 0.00 0.00 0.00; O 110: -0.92 -2.09 -0.21; In 6: 0.98 -2.13 0.46; In 52: 2.04 1.11 -0.63; O 128: 1.56 1.14 1.45; In 36: -2.11 -0.79 -1.20; O 105: 0.51 2.35 -0.98; In 4: -1.15 2.40 0.31; O 168: -2.60 0.95 0.08; O 87: 2.49 -0.90 -0.86; O 140: -1.59 0.79 -2.42; O 106: -2.02 -1.47 2.38; O 127: 2.56 -1.68 1.77; In 9: -1.35 0.19 3.37; O 155: 0.36 -3.27 2.20", "O": "atom 128", "is": "the most changed O within 4 Å", "neighbours_(and_how_many_O_each_metal_has)": "In at 2.11 Å (5 O), In at 2.12 Å (6 O), In at 2.13 Å (4 O)", "from_the_defect_Å": 2.41, "in_the_perfect_film": "In at 2.03 Å (6 O), In at 2.04 Å (5 O), In at 2.10 Å (5 O)", "moved_from_there_Å": 0.39, "initial-state_shift_in_r²SCAN_eV": 0.3, "of_which_the_change_from_the_perfect_film_eV": 0.67, "absorption_in_the_perfect_film": {"cross-section_in_Mb_at_every_0.5_eV_from_528_eV": {"r²SCAN, whole hole": "0.00 0.00 0.00 0.00 0.02 0.06 0.14 0.25 0.37 0.49 0.56 0.58 0.64 0.74 0.79 0.85 0.97 0.94 0.83 0.86 0.85 0.74 0.61 0.50 0.45 0.44 0.45 0.43 0.39 0.35 0.33 0.34 0.32 0.28 0.28 0.31 0.36 0.41 0.38 0.34 0.34", "r²SCAN, half a hole": "0.00 0.00 0.01 0.02 0.06 0.11 0.19 0.25 0.37 0.49 0.52 0.51 0.57 0.68 0.77 0.96 1.09 0.98 0.98 1.10 1.11 0.98 0.78 0.65 0.62 0.63 0.61 0.54 0.47 0.43 0.44 0.40 0.34 0.33 0.35 0.39 0.44 0.44 0.40 0.39 0.40", "LAK, whole hole": "0.00 0.00 0.00 0.01 0.03 0.07 0.15 0.26 0.36 0.46 0.52 0.55 0.64 0.77 0.82 0.84 0.94 0.91 0.80 0.82 0.82 0.73 0.59 0.48 0.43 0.43 0.44 0.43 0.39 0.34 0.32 0.33 0.30 0.27 0.28 0.31 0.36 0.40 0.37 0.34 0.34"}, "peaks_in_eV_(and_Mb)": {"r²SCAN, whole hole": "536.2 (0.99), 537.7 (0.87), 546.6 (0.41)", "r²SCAN, half a hole": "536.0 (1.09), 537.8 (1.13), 546.2 (0.45)", "LAK, whole hole": "536.1 (0.95), 537.7 (0.84), 546.5 (0.40)"}, "edge_eV": {"r²SCAN, whole hole": 531.49, "r²SCAN, half a hole": 531.48, "LAK, whole hole": 531.47}, "mean_energy_eV": {"r²SCAN, whole hole": 538.47, "r²SCAN, half a hole": 538.7, "LAK, whole hole": 538.46}}, "absorption_with_the_defect": {"cross-section_in_Mb_at_every_0.5_eV_from_528_eV": {"r²SCAN, whole hole": "0.00 0.00 0.00 0.00 0.01 0.04 0.16 0.40 0.62 0.77 0.83 0.83 0.81 0.73 0.74 0.75 0.75 0.75 0.77 0.72 0.65 0.58 0.49 0.43 0.42 0.44 0.44 0.42 0.42 0.39 0.32 0.30 0.30 0.28 0.28 0.30 0.37 0.42 0.39 0.37 0.37", "r²SCAN, half a hole": "0.00 0.00 0.00 0.01 0.04 0.12 0.27 0.41 0.56 0.77 0.84 0.84 0.83 0.81 0.83 0.91 0.93 0.94 0.93 0.91 0.88 0.77 0.63 0.54 0.54 0.58 0.57 0.55 0.49 0.42 0.39 0.37 0.34 0.32 0.32 0.39 0.44 0.43 0.41 0.40 0.41", "LAK, whole hole": "0.00 0.00 0.00 0.00 0.01 0.05 0.19 0.44 0.63 0.73 0.76 0.77 0.80 0.75 0.75 0.75 0.72 0.72 0.74 0.69 0.62 0.56 0.47 0.42 0.41 0.44 0.45 0.43 0.42 0.39 0.31 0.29 0.28 0.27 0.27 0.29 0.36 0.41 0.38 0.35 0.36"}, "peaks_in_eV_(and_Mb)": {"r²SCAN, whole hole": "533.6 (0.83), 536.9 (0.77), 540.7 (0.45), 546.5 (0.42)", "r²SCAN, half a hole": "533.5 (0.84), 536.6 (0.95), 540.6 (0.58), 546.1 (0.44)", "LAK, whole hole": "533.9 (0.80), 540.8 (0.46), 546.5 (0.41)"}, "edge_eV": {"r²SCAN, whole hole": 531.21, "r²SCAN, half a hole": 530.94, "LAK, whole hole": 531.14}, "mean_energy_eV": {"r²SCAN, whole hole": 538.15, "r²SCAN, half a hole": 538.24, "LAK, whole hole": 538.12}}, "change_from_the_perfect_film_eV": {"edge": {"r²SCAN, whole hole": -0.28, "r²SCAN, half a hole": -0.54, "LAK, whole hole": -0.34}, "mean energy": {"r²SCAN, whole hole": -0.32, "r²SCAN, half a hole": -0.46, "LAK, whole hole": -0.34}}, "run_times": ["r²SCAN ground state, with core levels and field gradients, in VASP, 2 runs (173 to 174 atoms): 525 to 604 s each on 16 vCPUs (AMD EPYC, Intel Xeon).", "r²SCAN single point with a core hole, and its absorption at that density, in VASP, 2 runs (173 to 174 atoms): 1,519 to 2,025 s each on 16 vCPUs (AMD EPYC, Intel Xeon).", "r²SCAN single point with half a core hole, and its absorption at that density, in VASP, 2 runs (173 to 174 atoms): 1,497 to 2,190 s each on 16 vCPUs (Intel Xeon).", "LAK single point with a core hole, and its absorption at that density, in VASP, 2 runs (173 to 174 atoms): 1,481 to 1,985 s each on 16 vCPUs (AMD EPYC, Intel Xeon).", "LAK ground state, with core levels and field gradients, in VASP, 2 runs (173 to 174 atoms): 675 to 1,076 s each on 16 vCPUs (AMD EPYC, Intel Xeon)."]}